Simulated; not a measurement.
{"formula": "Pa2F9", "space_group": "I-43m", "property": "magnetic ground state among collinear orders", "method": {"name": "r²SCAN", "program": "dft", "known_error": "On compounds of Ce, Yb and the actinides in our tests, it told rightly whether a magnet has a net moment or is an antiferromagnet in 29 of 41, and gave moments to 30 of 43 that have no magnetic order. Its competing phases and elements may have used any of our builds. Put on one zero, their energies agreed within 0.13 meV per atom in nine of ten, but about one magnetic run in fifty ended in another state."}, "notes": ["The moments are spins alone, and a site's is that within a sphere whose radius is about 0.4 of its atom's shortest bond.", "The values with spin–orbit coupling rest on a further run, with no atom moved and the spins started along c. All the others leave it out.", "Few compounds of Pa have been made, so a missing competing phase is likelier than usual.", "A partly filled 5f shell has several states in r²SCAN, and a calculation can end in one that is up to 0.1 eV per atom above the lowest, with another gap and another ranking of the magnetic orders.", "The moments on protactinium are the spins alone, without the orbital moment, which opposes the spin and is usually as large or larger. The real moments on protactinium, and their order, may be quite different, or they may vanish.", "r²SCAN can give a metal moments that are too large, or that the real one lacks, and can choose the wrong order."], "caution": "Some of these results are doubtful; see the notes after them.", "structure": {"cell": {"a": 8.516}, "sites": [["Pa", "8c", 0.1877, 0.1877, 0.1877], ["F", "12e", 0.2266, 0, 0], ["F", "24g", 0.2076, 0.2076, 0.4436]], "relaxed_in": "r²SCAN", "starting_structure": "a guess, made by putting other elements into another crystal's structure, and relaxing or resizing it with learned potentials"}, "values": {"magnetic_order": "antiferromagnetic", "kind_of_order_is_decided_in_this_method": true, "net_moment_μB_per_formula_unit": 0.0, "site_moments_μB": {"Pa": [0.4, -0.4]}, "with_spin_orbit": {"sizes_of_spin_moments_μB": {"Pa": 0.31}}, "without_it_on_the_same_k_points": {"sizes_of_spin_moments_μB": {"Pa": 0.4}}, "list_of_orders": [{"order": "the ground state's order (spins opposed in 1/3 of the Pa–Pa pairs at 4.51 Å, 2/3 at 4.53 Å and all at 7.49 Å)", "energy_meV_per_magnetic_atom": -3.1}, {"order": "parallel spins", "energy_meV_per_magnetic_atom": 0}, {"order": "spins opposed in 2/3 of the Pa–Pa pairs at 4.51 Å, 2/3 at 4.53 Å and none at 7.49 Å", "energy_meV_per_magnetic_atom": 1.0}, {"order": "spins opposed in 1/3 of the Pa–Pa pairs at 4.51 Å, 2/3 at 4.53 Å and none at 7.49 Å", "energy_meV_per_magnetic_atom": 1.2}]}, "ground_state": {"method": "r²SCAN", "program": "dft", "energy_above_hull_meV_per_atom": 0}, "notes_on_the_results": {"notes": ["By their coarse meshes of k-points, the list's energies can be several meV off.", "Spins are opposed in 4/9 of the Pa–Pa pairs at 4.52 Å and in 2/3 at 6.21 Å. The spins form (100) layers 1.1 to 3.2 Å apart, two up and two down. The pairs that F bridges at over 140° are Pa–F–Pa at 4.52 Å (155 to 163°), 4/9 opposed.", "This is the lowest state found from 21 collinear starts. The list's distances and energies, per Pa, are from rougher runs with fewer k-points, on one structure close to the final one. With the two compared states relaxed and with the full k-points, this state lies 7.4 meV per Pa below parallel spins. The list leaves out further states, from +1.6 up.", "The starting structure's symmetry leaves electrons in a partly filled degenerate level, so strains that split it were tried too, and led to this state. Parallel spins weren't found with the same distortion, so the small difference between the two may hold more than a coupling of the spins.", "Spin–orbit coupling, which the search of orders leaves out, splits an f shell's levels by itself, so the real crystal may gain nothing by distorting.", "The ground state's Fermi level lies about 0.2 eV above a gap of about 4.4 eV, with 4 electrons between them for every 44 atoms. r²SCAN puts the filled 5f levels of protactinium too high and the empty ones too low, which can close a gap. Such salts are usually insulators, so the real crystal may well have a gap."]}}